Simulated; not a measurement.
{"material": "SnS on arsenene", "family": "stacked monolayers of unlike semiconductors", "design": {"first": "arsenene", "second": "SnS"}, "what": "The band offsets of one monolayer on another. The barrier for an electron is the second sheet's conduction edge less the first's, and for a hole the first's valence edge less the second's. Where a sheet's two faces are of different elements, the one named last faces the other sheet. A polar sheet's free structure may be given either way up. No sheet's stability was tested. Structures are Cartesian, in Å.", "method": "Each free sheet is relaxed in r²SCAN+rVV10 within its structure type, after a rough relaxation in PBEsol. Its band edges against the vacuum are HSE06's, with r²SCAN's shift by spin–orbit coupling. A slightly strained common cell, relaxed in r²SCAN+rVV10, adds the dipole that joining makes. It stands for a twisted or incommensurate stack, on which the spacing and binding depend. The sheets' mixing of states and screening of each other are left out, as are excitons, and an alloy is one ordered cell. All is in VASP, without spin polarisation.", "check_against_measurements": {"summary": "No barrier for electrons was scored against a measurement in this family. Five between dichalcogenides of Mo, W or Pt were missed by 0.07 eV on average (Baranowski 2017, Li 2021, Catanzaro 2023, Zhao 2024, Zhang 2025). The one that was found for another sheet, from MoS₂ into BN, is converted from two measurements for holes that disagree (Xing 2020, Huberich 2026), and the calculation is 1.3 eV under their mean. The barrier for holes failed its check, mostly through doubtful measurements that it missed by up to 2.8 eV, as from WSe₂ into SnS₂ (Zribi 2019). It was 0.4 to 0.5 eV too small into BN from three dichalcogenides (Ulstrup 2019, Sushko 2020, Magorrian 2022), and 0.4 too large from MoSe₂ into PbI₂ (Xiao 2020). From WS₂ into GaS it is 0.97 eV, against 0.58 for stoichiometric GaS and 0.92 for a sulphur-poor film (Lu 2021). The least change below is a guess from those misses. No binding energy was checked.", "properties": {"barrier for electrons": {"bar": "unchecked", "least_change_taken_as_resolved": "0.6 eV"}}, "failed": {"barrier for holes": "an error in a change of 1.12 eV, against a bar of 0.35 and 1.07 for predicting no change, mostly through three doubtful measurements among nine"}}, "caution": "Some of these results are doubtful; see the notes after them.", "first": {"name": "arsenene", "formula": "As", "structure_type": "a buckled honeycomb", "edges_against_the_facing_vacuum_eV": {"r2SCAN": {"valence": -5.662, "conduction": -3.724}, "HSE06": {"valence": -5.839, "conduction": -3.596}, "HSE06_with_spin_orbit_shift": {"valence": -5.713, "conduction": -3.596}}, "edges_in_this_cell's_zone": ["Γ", "0.68 Å⁻¹ from Γ"], "gap_eV": 2.117, "least_direct_gap_eV": 2.726, "vacuum_rise_from_far_to_facing_side_eV": 0.0, "before_relaxing": {"symbols": ["As", "As"], "cell": [[3.5224, 0.0, 0.0], [-1.7612, 3.050488, 0.0], [0.0, 0.0, 15.236379]], "positions": [[0.0, 0.0, 7.0], [0.0, 2.033659, 8.236379]]}, "relaxed": {"symbols": ["As", "As"], "cell": [[3.564019, 0.0, 0.0], [-1.78201, 3.086531, 0.0], [0.0, 0.0, 15.377451]], "positions": [[0.0, 0.0, 7.0], [0.0, 2.057687, 8.377451]]}}, "second": {"name": "SnS", "formula": "SnS", "structure_type": "puckered, like black phosphorus", "edges_against_the_facing_vacuum_eV": {"r2SCAN": {"valence": -4.925, "conduction": -3.03}, "HSE06": {"valence": -5.128, "conduction": -2.912}, "HSE06_with_spin_orbit_shift": {"valence": -5.123, "conduction": -2.997}}, "edges_in_this_cell's_zone": ["0.56 Å⁻¹ from Γ", "0.66 Å⁻¹ from Γ"], "gap_eV": 2.126, "least_direct_gap_eV": 2.324, "vacuum_rise_from_far_to_facing_side_eV": -0.0, "before_relaxing": {"symbols": ["Sn", "S", "Sn", "S"], "cell": [[4.026, 0.0, 0.0], [0.0, 4.4408, 0.0], [0.0, 0.0, 16.5864]], "positions": [[0.0, 0.177632, 9.5864], [2.013, 2.042768, 9.5864], [2.013, 2.398032, 7.0], [0.0, -0.177632, 7.0]]}, "relaxed": {"symbols": ["Sn", "S", "Sn", "S"], "cell": [[3.966142, 0.0, 0.0], [0.0, 4.347258, 0.0], [0.0, 0.0, 16.953471]], "positions": [[0.0, 0.215361, 9.953471], [1.983071, 1.958268, 9.53263], [1.983071, 2.38899, 7.0], [0.0, 4.131897, 7.420841]]}}, "alignment": "type II, with electrons in arsenene and holes in SnS, 1.58 eV apart", "barriers_from_first_into_second_eV": {"electron": 0.542, "hole": -0.532}, "stack": {"principal_strains": [[0.0089, -0.0099], [0.0102, -0.0086]], "spacing_A": 3.374, "rigid_binding_meV_per_A2": 17.67, "rise_of_second_sheet_by_the_dipole_eV": -0.057, "before_relaxing": {"symbols": ["As", "As", "As", "As", "As", "As", "As", "As", "As", "As", "As", "As", "As", "As", "As", "As", "As", "As", "As", "As", "As", "As", "Sn", "S", "Sn", "S", "Sn", "S", "Sn", "S", "Sn", "S", "Sn", "S", "Sn", "S", "Sn", "S", "Sn", "S", "Sn", "S", "Sn", "S", "Sn", "S", "Sn", "S", "Sn", "S"], "cell": [[9.493169, 0.0, 0.0], [0.829262, 12.732338, 0.0], [0.0, 0.0, 22.200922]], "positions": [[7.58261, 10.417368, 7.0], [6.88162, 8.488226, 8.377451], [8.219463, 6.944912, 7.0], [7.518473, 5.01577, 8.377451], [8.856316, 3.472456, 7.0], [8.155326, 1.543314, 8.377451], [4.205936, 11.574853, 7.0], [3.504946, 9.645711, 8.377451], [4.842789, 8.102397, 7.0], [4.141799, 6.173255, 8.377451], [5.479642, 4.629941, 7.0], [4.778652, 2.700799, 8.377451], [6.116495, 1.157485, 7.0], [6.244767, 11.960682, 8.377451], [1.466115, 9.259882, 7.0], [0.765125, 7.330741, 8.377451], [2.102968, 5.787426, 7.0], [1.401978, 3.858285, 8.377451], [2.739821, 2.314971, 7.0], [2.038831, 0.385829, 8.377451], [0.0, 0.0, 7.0], [9.621441, 10.803196, 8.377451], [5.284979, 10.993325, 12.247451], [6.072082, 8.445182, 12.668292], [6.463447, 8.264967, 15.200922], [8.843649, 9.354635, 14.780081], [9.235014, 9.17442, 12.247451], [10.022117, 6.626277, 12.668292], [0.920314, 6.446061, 15.200922], [3.300515, 7.535729, 14.780081], [3.691881, 7.355514, 12.247451], [4.478983, 4.807371, 12.668292], [4.870349, 4.627156, 15.200922], [7.25055, 5.716824, 14.780081], [7.641915, 5.536609, 12.247451], [8.429018, 2.988466, 12.668292], [8.820383, 2.80825, 15.200922], [1.707416, 3.897919, 14.780081], [2.098782, 3.717703, 12.247451], [2.885884, 1.16956, 12.668292], [3.27725, 0.989345, 15.200922], [5.657451, 2.079013, 14.780081], [6.048817, 1.898798, 12.247451], [7.665181, 12.082993, 12.668292], [8.056546, 11.902778, 15.200922], [9.607486, 0.260108, 14.780081], [1.334944, 12.81223, 12.247451], [2.122047, 10.264088, 12.668292], [2.513412, 10.083872, 15.200922], [4.893614, 11.17354, 14.780081]]}, "relaxed": {"symbols": ["As", "As", "As", "As", "As", "As", "As", "As", "As", "As", "As", "As", "As", "As", "As", "As", "As", "As", "As", "As", "As", "As", "Sn", "S", "Sn", "S", "Sn", "S", "Sn", "S", "Sn", "S", "Sn", "S", "Sn", "S", "Sn", "S", "Sn", "S", "Sn", "S", "Sn", "S", "Sn", "S", "Sn", "S", "Sn", "S"], "cell": [[9.493169, 0.0, 0.0], [0.829262, 12.732338, 0.0], [0.0, 0.0, 21.767308]], "positions": [[7.593145, 10.413861, 7.114084], [6.87598, 8.483492, 8.495162], [8.22777, 6.957842, 7.094132], [7.518774, 4.978404, 8.392852], [8.849039, 3.437719, 7.0], [8.156195, 1.560097, 8.458708], [4.214523, 11.565093, 7.101442], [3.502359, 9.645422, 8.49779], [4.845757, 8.104918, 7.106297], [4.152387, 6.151151, 8.452638], [5.471557, 4.621149, 7.032067], [4.758178, 2.720703, 8.446332], [6.118746, 1.168873, 7.087428], [6.245723, 11.974187, 8.473115], [1.469415, 9.265408, 7.11399], [0.76358, 7.328286, 8.484269], [2.111716, 5.810148, 7.074077], [1.371224, 3.854784, 8.392931], [2.741383, 2.301079, 7.051032], [2.036696, 0.39195, 8.462998], [0.004783, 0.003185, 7.088626], [9.624543, 10.820545, 8.48909], [5.264198, 10.975436, 11.823113], [6.072853, 8.455766, 12.216503], [6.445266, 8.260448, 14.767308], [8.849151, 9.364658, 14.358867], [9.221358, 9.137715, 11.813505], [0.560311, 6.620693, 12.213688], [0.904691, 6.437514, 14.764028], [3.305588, 7.551622, 14.377956], [3.666047, 7.349776, 11.825564], [4.51465, 4.831429, 12.193252], [4.860113, 4.619231, 14.745791], [7.265963, 5.738658, 14.42978], [7.607269, 5.558945, 11.87415], [8.449604, 3.027599, 12.18415], [8.804825, 2.799428, 14.738833], [1.723148, 3.909712, 14.421838], [2.094695, 3.707899, 11.87731], [2.910567, 1.169854, 12.199132], [3.270212, 0.97356, 14.746162], [5.671323, 2.094541, 14.359082], [6.059877, 1.872737, 11.815849], [7.686862, 12.076162, 12.184743], [8.047458, 11.885398, 14.735401], [0.119116, 0.27819, 14.349705], [0.492602, 0.069037, 11.802511], [2.123441, 10.270022, 12.180211], [2.497591, 10.070513, 14.738186], [4.901282, 11.183056, 14.369962]]}}, "notes_on_the_results": {"warnings": ["One barrier is too near zero for this method to settle the type of alignment."]}, "run_times": ["r²SCAN+rVV10 relaxation of a free sheet in VASP, on 9×9 k-points (2 atoms): 162 s on 16 vCPUs (AMD EPYC).", "r²SCAN and HSE06 bands of a free sheet in VASP, on 18×18 k-points (2 atoms): 73 s on 16 vCPUs (AMD EPYC).", "r²SCAN bands of a free sheet with spin–orbit coupling in VASP, on 36×36 k-points, 2 runs (2 to 4 atoms): 79 to 2,094 s each on 16 vCPUs (AMD EPYC).", "r²SCAN+rVV10 relaxation of a free sheet in VASP, on 8×8 k-points (4 atoms): 1,563 s on 16 vCPUs (AMD EPYC).", "r²SCAN and HSE06 bands of a free sheet in VASP, on 12×12 k-points (4 atoms): 526 s on 16 vCPUs (AMD EPYC).", "r²SCAN+rVV10 search for the stack's spacing in VASP, on 3×2 k-points (50 atoms): 2,350 s on 60 vCPUs (AMD EPYC).", "r²SCAN+rVV10 relaxation of the stack in VASP, on 3×2 k-points, 2 runs (50 atoms): 599 to 4,374 s each on 60 vCPUs (AMD EPYC, Intel Xeon).", "r²SCAN+rVV10 energy and dipole of the stack in VASP, on 3×2 k-points (50 atoms): 443 s on 60 vCPUs (Intel Xeon).", "r²SCAN+rVV10 energy and dipole of the stack's lower sheet in VASP, on 3×2 k-points (22 atoms): 143 s on 60 vCPUs (Intel Xeon).", "r²SCAN+rVV10 energy and dipole of the stack's upper sheet in VASP, on 3×2 k-points (28 atoms): 314 s on 60 vCPUs (Intel Xeon)."]}